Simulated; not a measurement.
{"material": "amorphous Al₀.₆Er₀.₄O₁.₅ on GaN", "family": "amorphous insulators on GaN and silicon carbide", "design": {"channel": "GaN", "host": "Al", "guest": "Er", "share": 0.4, "nitrogen": 0}, "what": "one periodic stack of amorphous Al₀.₆Er₀.₄O₁.₅ and GaN(0001), with two interfaces", "formula": "Al29Er19Ga120H18N120O81", "method": "Quenched from the melt with the learned potential PET-MAD, and partly relaxed in r²SCAN (our DFT code) with the channel's inner planes held. The barriers use this stack's line-up, HSE06 edges for the channel, and dielectric-dependent PBE0 edges for the vibrating glass. The channel is two mirrored halves, whose backs are capped with hydrogen and face each other across a gap.", "check_against_measurements": {"summary": "Barriers for holes were compared with 18 photoemission values from three groups, mostly of simple oxides on GaN. A change of insulator within one group's values was 0.63 eV off, against 1.03 eV for predicting no change, but among the metal oxides alone it was hardly better than predicting no change. Barriers for electrons failed the same check (1.6 eV off, no better than no change), and oxynitrides, the interface's own dipole and the other properties are unchecked.", "properties": {"barrier for holes": {"bar": "missed, with an error in a change of 0.63 eV, where 0.5 was allowed and predicting no change gives 1.03", "least_change_taken_as_resolved": "0.65 eV"}}, "failed": {"barrier for electrons": "an error in a change of 1.63 eV, against a bar of 0.50 and 1.60 for predicting no change"}}, "known_limit": "Against 12 measured cases on GaN and SiC, ten of this method's conduction edges were within about 0.8 eV, as often high as low. MgO's was about 3 eV too low, and that of an oxide of Al and Ti 1.5 eV too high. So a change in the barrier for electrons between insulators was no better than predicting none. Where our DFT code holds a lanthanide's 4f shell in the core, it uses pslibrary's PAW files with an added f projector. That projector was set by agreement with VASP, so a repeat in VASP isn't wholly independent.", "caveats": ["The learned potential treated Er as Y. DFT has Er with its 4f shell in the core, so the edges leave out any 4f levels.", "By our own rule, a cell is partly crystallised if its cations' strongest Bragg peak is over half a perfect crystal's. Glassy ones have 0.15 to 0.4 of it, and some lie between.", "The hybrid's gaps of these glasses can miss those of real films by about 2 eV either way. Silica's is 9.9 eV against a measured 8.9 (Afanas'ev and Stesmans, 2000), and MgO's barriers on GaN are 2.3 eV for holes and 0.1 for electrons, against a measured 1.2 and 2.8 (Supardan and colleagues, 2019)."], "against_photoemission": "This very pair wasn't compared. In the check's Al₂O₃ on GaN, the insulator's conduction edge over the channel's valence edge is 0.13 eV above the median of 3 series of measurements (whose values span 0.8 eV), and the barrier for holes is within 0.1 eV of the median of 2 series of measurements (whose values span 0.8 eV). In the check's Al₀.₆₄Ti₀.₃₆O₁.₆₈ on GaN, the insulator's conduction edge over the channel's valence edge is 1.55 eV above one group's measured value, and the barrier for holes is 0.66 eV above one group's measured value. This design may miss by another amount.", "quench_ps": 13.8, "partly_crystallised": false, "strongest_bragg_peak_of_the_cations": 0.21, "barriers_ev": {"electrons": 1.554, "holes": 1.834}, "r2scan_gap_at_one_k_point_ev": 2.341, "largest_force_left_ev_angstrom": 0.11, "structure_from_learned_potential": {"lattice_angstrom": [[9.567, 5.524, 0.0], [-9.567, 5.524, 0.0], [0.0, 0.0, 45.668]], "sites_fractional": [["Ga", 0.0003, 0.4997, 0.6112], ["Ga", 0.171, 0.837, 0.6142], ["Ga", 0.0028, 0.0049, 0.6164], ["Ga", 0.1665, 0.3356, 0.6139], ["Ga", 0.3299, 0.6672, 0.6146], ["Ga", 0.3383, 0.1762, 0.6165], ["Ga", 0.5052, 0.5061, 0.6147], ["Ga", 0.6719, 0.8349, 0.6146], ["Ga", 0.5092, 0.0083, 0.6146], ["Ga", 0.6712, 0.341, 0.6121], ["Ga", 0.8392, 0.6668, 0.6136], ["Ga", 0.8321, 0.1666, 0.6118], ["N", 0.1679, 0.6703, 0.5998], ["N", 0.3385, 0.0068, 0.6019], ["N", 0.1698, 0.1689, 0.6013], ["N", 0.3352, 0.5033, 0.601], ["N", 0.5013, 0.8353, 0.6017], ["N", 0.5018, 0.3382, 0.6004], ["N", 0.6728, 0.6697, 0.6002], ["N", 0.8363, 0.0014, 0.6003], ["N", 0.6696, 0.1724, 0.5988], ["N", 0.8362, 0.5023, 0.5979], ["N", 0.0053, 0.8398, 0.601], ["N", 0.0002, 0.3319, 0.5986], ["Ga", 0.1672, 0.6676, 0.5571], ["Ga", 0.3342, 0.0016, 0.5583], ["Ga", 0.167, 0.1664, 0.5582], ["Ga", 0.3336, 0.5003, 0.5579], ["Ga", 0.5003, 0.8336, 0.5582], ["Ga", 0.4995, 0.3336, 0.5576], ["Ga", 0.6675, 0.6669, 0.5576], ["Ga", 0.8342, 0.9998, 0.5576], ["Ga", 0.6669, 0.1673, 0.5567], ["Ga", 0.8335, 0.5004, 0.5563], ["Ga", 0.0008, 0.8346, 0.558], ["Ga", 0.0002, 0.3328, 0.5566], ["N", 0.0, 0.5, 0.5435], ["N", 0.1667, 0.8333, 0.5435], ["N", 0.0, 0.0, 0.5435], ["N", 0.1667, 0.3333, 0.5435], ["N", 0.3333, 0.6667, 0.5435], ["N", 0.3333, 0.1667, 0.5435], ["N", 0.5, 0.5, 0.5435], ["N", 0.6667, 0.8333, 0.5435], ["N", 0.5, 0.0, 0.5435], ["N", 0.6667, 0.3333, 0.5435], ["N", 0.8333, 0.6667, 0.5435], ["N", 0.8333, 0.1667, 0.5435], ["Ga", 0.0, 0.5, 0.5006], ["Ga", 0.1667, 0.8333, 0.5006], ["Ga", 0.0, 0.0, 0.5006], ["Ga", 0.1667, 0.3333, 0.5006], ["Ga", 0.3333, 0.6667, 0.5006], ["Ga", 0.3333, 0.1667, 0.5006], ["Ga", 0.5, 0.5, 0.5006], ["Ga", 0.6667, 0.8333, 0.5006], ["Ga", 0.5, 0.0, 0.5006], ["Ga", 0.6667, 0.3333, 0.5006], ["Ga", 0.8333, 0.6667, 0.5006], ["Ga", 0.8333, 0.1667, 0.5006], ["N", 0.1667, 0.6667, 0.4866], ["N", 0.3333, 1.0, 0.4866], ["N", 0.1667, 0.1667, 0.4866], ["N", 0.3333, 0.5, 0.4866], ["N", 0.5, 0.8333, 0.4866], ["N", 0.5, 0.3333, 0.4866], ["N", 0.6667, 0.6667, 0.4866], ["N", 0.8333, 1.0, 0.4866], ["N", 0.6667, 0.1667, 0.4866], ["N", 0.8333, 0.5, 0.4866], ["N", 0.0, 0.8333, 0.4866], ["N", 1.0, 0.3333, 0.4866], ["Ga", 0.1667, 0.6667, 0.4438], ["Ga", 0.3333, 1.0, 0.4438], ["Ga", 0.1667, 0.1667, 0.4438], ["Ga", 0.3333, 0.5, 0.4438], ["Ga", 0.5, 0.8333, 0.4438], ["Ga", 0.5, 0.3333, 0.4438], ["Ga", 0.6667, 0.6667, 0.4438], ["Ga", 0.8333, 1.0, 0.4438], ["Ga", 0.6667, 0.1667, 0.4438], ["Ga", 0.8333, 0.5, 0.4438], ["Ga", 0.0, 0.8333, 0.4438], ["Ga", 1.0, 0.3333, 0.4438], ["N", 0.0, 0.5, 0.4298], ["N", 0.1667, 0.8333, 0.4298], ["N", 0.0, 0.0, 0.4298], ["N", 0.1667, 0.3333, 0.4298], ["N", 0.3333, 0.6667, 0.4298], ["N", 0.3333, 0.1667, 0.4298], ["N", 0.5, 0.5, 0.4298], ["N", 0.6667, 0.8333, 0.4298], ["N", 0.5, 0.0, 0.4298], ["N", 0.6667, 0.3333, 0.4298], ["N", 0.8333, 0.6667, 0.4298], ["N", 0.8333, 0.1667, 0.4298], ["Ga", 0.0, 0.5, 0.3869], ["Ga", 0.1667, 0.8333, 0.3869], ["Ga", 0.0, 0.0, 0.3869], ["Ga", 0.1667, 0.3333, 0.3869], ["Ga", 0.3333, 0.6667, 0.3869], ["Ga", 0.3333, 0.1667, 0.3869], ["Ga", 0.5, 0.5, 0.3869], ["Ga", 0.6667, 0.8333, 0.3869], ["Ga", 0.5, 0.0, 0.3869], ["Ga", 0.6667, 0.3333, 0.3869], ["Ga", 0.8333, 0.6667, 0.3869], ["Ga", 0.8333, 0.1667, 0.3869], ["N", 0.1667, 0.6667, 0.3729], ["N", 0.3333, 1.0, 0.3729], ["N", 0.1667, 0.1667, 0.3729], ["N", 0.3333, 0.5, 0.3729], ["N", 0.5, 0.8333, 0.3729], ["N", 0.5, 0.3333, 0.3729], ["N", 0.6667, 0.6667, 0.3729], ["N", 0.8333, 1.0, 0.3729], ["N", 0.6667, 0.1667, 0.3729], ["N", 0.8333, 0.5, 0.3729], ["N", 0.0, 0.8333, 0.3729], ["N", 1.0, 0.3333, 0.3729], ["H", 0.3333, 1.0, 0.3506], ["H", 0.1667, 0.1667, 0.3506], ["H", 0.3333, 0.5, 0.3506], ["H", 0.5, 0.8333, 0.3506], ["H", 0.6667, 0.6667, 0.3506], ["H", 0.6667, 0.1667, 0.3506], ["H", 0.8333, 0.5, 0.3506], ["H", 0.0, 0.8333, 0.3506], ["H", 1.0, 0.3333, 0.3506], ["Ga", 0.0024, 0.4981, 0.0016], ["Ga", 0.1708, 0.833, 0.9994], ["Ga", 0.0059, 0.994, 0.9993], ["Ga", 0.1706, 0.3327, 0.0011], ["Ga", 0.3297, 0.6587, 0.9991], ["Ga", 0.3345, 0.1644, 0.9988], ["Ga", 0.5006, 0.4993, 0.0], ["Ga", 0.6725, 0.8282, 0.9998], ["Ga", 0.5042, 0.9993, 0.998], ["Ga", 0.6694, 0.3311, 0.9999], ["Ga", 0.8379, 0.6651, 0.0022], ["Ga", 0.8351, 0.1604, 0.9996], ["N", 0.1678, 0.6665, 0.0144], ["N", 0.3385, 0.0011, 0.0134], ["N", 0.1681, 0.1632, 0.0137], ["N", 0.336, 0.4991, 0.0151], ["N", 0.5026, 0.8293, 0.0119], ["N", 0.501, 0.331, 0.0127], ["N", 0.6682, 0.662, 0.0142], ["N", 0.8388, 0.9954, 0.0137], ["N", 0.6695, 0.1643, 0.0136], ["N", 0.8341, 0.4967, 0.015], ["N", 0.0046, 0.8301, 0.015], ["N", 0.0005, 0.3287, 0.0137], ["Ga", 0.1672, 0.6673, 0.0569], ["Ga", 0.3344, 0.0005, 0.0562], ["Ga", 0.1669, 0.1659, 0.0566], ["Ga", 0.3338, 0.5005, 0.0572], ["Ga", 0.5002, 0.8329, 0.0557], ["Ga", 0.4999, 0.3328, 0.0562], ["Ga", 0.6664, 0.666, 0.057], ["Ga", 0.8344, 0.9995, 0.0565], ["Ga", 0.6668, 0.1661, 0.0564], ["Ga", 0.8333, 0.4993, 0.0573], ["Ga", 0.0012, 0.8334, 0.0572], ["Ga", 0.9998, 0.3324, 0.0567], ["N", 0.0, 0.5, 0.0709], ["N", 0.1667, 0.8333, 0.0709], ["N", 0.0, 0.0, 0.0709], ["N", 0.1667, 0.3333, 0.0709], ["N", 0.3333, 0.6667, 0.0709], ["N", 0.3333, 0.1667, 0.0709], ["N", 0.5, 0.5, 0.0709], ["N", 0.6667, 0.8333, 0.0709], ["N", 0.5, 0.0, 0.0709], ["N", 0.6667, 0.3333, 0.0709], ["N", 0.8333, 0.6667, 0.0709], ["N", 0.8333, 0.1667, 0.0709], ["Ga", 0.0, 0.5, 0.1137], ["Ga", 0.1667, 0.8333, 0.1137], ["Ga", 0.0, 0.0, 0.1137], ["Ga", 0.1667, 0.3333, 0.1137], ["Ga", 0.3333, 0.6667, 0.1137], ["Ga", 0.3333, 0.1667, 0.1137], ["Ga", 0.5, 0.5, 0.1137], ["Ga", 0.6667, 0.8333, 0.1137], ["Ga", 0.5, 0.0, 0.1137], ["Ga", 0.6667, 0.3333, 0.1137], ["Ga", 0.8333, 0.6667, 0.1137], ["Ga", 0.8333, 0.1667, 0.1137], ["N", 0.1667, 0.6667, 0.1278], ["N", 0.3333, 1.0, 0.1278], ["N", 0.1667, 0.1667, 0.1278], ["N", 0.3333, 0.5, 0.1278], ["N", 0.5, 0.8333, 0.1278], ["N", 0.5, 0.3333, 0.1278], ["N", 0.6667, 0.6667, 0.1278], ["N", 0.8333, 1.0, 0.1278], ["N", 0.6667, 0.1667, 0.1278], ["N", 0.8333, 0.5, 0.1278], ["N", 0.0, 0.8333, 0.1278], ["N", 1.0, 0.3333, 0.1278], ["Ga", 0.1667, 0.6667, 0.1706], ["Ga", 0.3333, 1.0, 0.1706], ["Ga", 0.1667, 0.1667, 0.1706], ["Ga", 0.3333, 0.5, 0.1706], ["Ga", 0.5, 0.8333, 0.1706], ["Ga", 0.5, 0.3333, 0.1706], ["Ga", 0.6667, 0.6667, 0.1706], ["Ga", 0.8333, 1.0, 0.1706], ["Ga", 0.6667, 0.1667, 0.1706], ["Ga", 0.8333, 0.5, 0.1706], ["Ga", 0.0, 0.8333, 0.1706], ["Ga", 1.0, 0.3333, 0.1706], ["N", 0.0, 0.5, 0.1846], ["N", 0.1667, 0.8333, 0.1846], ["N", 0.0, 0.0, 0.1846], ["N", 0.1667, 0.3333, 0.1846], ["N", 0.3333, 0.6667, 0.1846], ["N", 0.3333, 0.1667, 0.1846], ["N", 0.5, 0.5, 0.1846], ["N", 0.6667, 0.8333, 0.1846], ["N", 0.5, 0.0, 0.1846], ["N", 0.6667, 0.3333, 0.1846], ["N", 0.8333, 0.6667, 0.1846], ["N", 0.8333, 0.1667, 0.1846], ["Ga", 0.0, 0.5, 0.2275], ["Ga", 0.1667, 0.8333, 0.2275], ["Ga", 0.0, 0.0, 0.2275], ["Ga", 0.1667, 0.3333, 0.2275], ["Ga", 0.3333, 0.6667, 0.2275], ["Ga", 0.3333, 0.1667, 0.2275], ["Ga", 0.5, 0.5, 0.2275], ["Ga", 0.6667, 0.8333, 0.2275], ["Ga", 0.5, 0.0, 0.2275], ["Ga", 0.6667, 0.3333, 0.2275], ["Ga", 0.8333, 0.6667, 0.2275], ["Ga", 0.8333, 0.1667, 0.2275], ["N", 0.1667, 0.6667, 0.2415], ["N", 0.3333, 1.0, 0.2415], ["N", 0.1667, 0.1667, 0.2415], ["N", 0.3333, 0.5, 0.2415], ["N", 0.5, 0.8333, 0.2415], ["N", 0.5, 0.3333, 0.2415], ["N", 0.6667, 0.6667, 0.2415], ["N", 0.8333, 1.0, 0.2415], ["N", 0.6667, 0.1667, 0.2415], ["N", 0.8333, 0.5, 0.2415], ["N", 0.0, 0.8333, 0.2415], ["N", 1.0, 0.3333, 0.2415], ["H", 0.3333, 1.0, 0.2638], ["H", 0.1667, 0.1667, 0.2638], ["H", 0.3333, 0.5, 0.2638], ["H", 0.5, 0.8333, 0.2638], ["H", 0.6667, 0.6667, 0.2638], ["H", 0.6667, 0.1667, 0.2638], ["H", 0.8333, 0.5, 0.2638], ["H", 0.0, 0.8333, 0.2638], ["H", 1.0, 0.3333, 0.2638], ["O", 0.1813, 0.2438, 0.9126], ["O", 0.0935, 0.0386, 0.7932], ["O", 0.2935, 0.2672, 0.8562], ["Er", 0.1032, 0.9609, 0.7492], ["Er", 0.3426, 0.8174, 0.9337], ["Al", 0.3248, 0.3295, 0.9427], ["Al", 0.8727, 0.8015, 0.9377], ["O", 0.9379, 0.2735, 0.9067], ["O", 0.0801, 0.5116, 0.8377], ["O", 0.6903, 0.3601, 0.6527], ["Er", 0.758, 0.5522, 0.7519], ["Al", 0.1894, 0.93, 0.8686], ["O", 0.5848, 0.0576, 0.744], ["Al", 0.038, 0.1581, 0.779], ["O", 0.0472, 0.6344, 0.696], ["O", 0.9283, 0.765, 0.7709], ["O", 0.126, 0.578, 0.7573], ["Al", 0.2111, 0.7134, 0.6779], ["Al", 0.49, 0.6559, 0.7713], ["O", 0.9828, 0.2817, 0.7695], ["O", 0.4246, 0.7591, 0.7546], ["O", 0.4352, 0.4403, 0.9083], ["O", 0.7905, 0.7745, 0.8195], ["O", 0.1423, 0.6421, 0.904], ["O", 0.2644, 0.9082, 0.7642], ["Al", 0.4331, 0.0874, 0.8857], ["O", 0.4806, 0.4929, 0.9594], ["O", 0.3533, 0.0358, 0.8508], ["O", 0.5658, 0.2437, 0.8989], ["O", 0.4566, 0.9482, 0.8945], ["O", 0.9982, 0.0012, 0.6574], ["O", 0.0964, 0.2527, 0.8155], ["Al", 0.6879, 0.2144, 0.671], ["O", 0.6165, 0.8584, 0.7093], ["Al", 0.2008, 0.6232, 0.8667], ["Al", 0.5998, 0.2324, 0.7426], ["O", 0.3115, 0.1694, 0.9568], ["O", 0.8519, 0.6592, 0.9613], ["Er", 0.7244, 0.105, 0.7856], ["Er", 0.1563, 0.4694, 0.796], ["O", 0.9974, 0.8132, 0.9087], ["O", 0.9199, 0.9044, 0.7154], ["Al", 0.4273, 0.796, 0.8228], ["Al", 0.9975, 0.1505, 0.9056], ["O", 0.1767, 0.2021, 0.7475], ["Al", 0.6177, 0.6924, 0.835], ["O", 0.853, 0.5066, 0.9097], ["O", 0.7104, 0.8173, 0.9593], ["O", 0.8152, 0.124, 0.9597], ["Al", 0.1828, 0.996, 0.9409], ["Er", 0.3688, 0.0291, 0.6811], ["Al", 0.7608, 0.9708, 0.9393], ["O", 0.3465, 0.2269, 0.8066], ["O", 0.9967, 0.4774, 0.6508], ["O", 0.2034, 0.8662, 0.9593], ["O", 0.1314, 0.3208, 0.6534], ["Er", 0.6578, 0.4709, 0.8851], ["O", 0.0821, 0.967, 0.8471], ["O", 0.5127, 0.0044, 0.9577], ["O", 0.5186, 0.5261, 0.6547], ["Er", 0.9737, 0.3941, 0.7316], ["Er", 0.3909, 0.0526, 0.8025], ["O", 0.5669, 0.2037, 0.7013], ["O", 0.5339, 0.967, 0.811], ["Al", 0.4482, 0.3443, 0.8342], ["O", 0.5167, 0.3458, 0.7427], ["O", 0.8526, 0.0021, 0.7762], ["O", 0.6589, 0.6911, 0.7631], ["Er", 0.9575, 0.6985, 0.8206], ["O", 0.5959, 0.3283, 0.8415], ["Al", 0.2864, 0.3665, 0.8848], ["Er", 0.8726, 0.8763, 0.8724], ["Er", 0.1759, 0.2047, 0.6888], ["Al", 0.8432, 0.5051, 0.9481], ["O", 0.2685, 0.721, 0.8035], ["O", 0.8033, 0.5098, 0.7994], ["O", 0.5073, 0.7032, 0.8086], ["O", 0.3523, 0.8309, 0.7028], ["O", 0.35, 0.1992, 0.6577], ["O", 0.5333, 0.5201, 0.8467], ["Al", 0.3527, 0.351, 0.7456], ["Er", 0.9982, 0.8234, 0.6824], ["O", 0.9724, 0.1098, 0.868], ["Er", 0.5475, 0.3944, 0.687], ["O", 0.2602, 0.0124, 0.9042], ["O", 0.1956, 0.8413, 0.6556], ["O", 0.123, 0.7514, 0.8601], ["O", 0.6765, 0.8329, 0.6547], ["Al", 0.1686, 0.1414, 0.8272], ["O", 0.7634, 0.5448, 0.7028], ["O", 0.2006, 0.4607, 0.8801], ["O", 0.1908, 0.346, 0.9613], ["O", 0.7783, 0.3609, 0.7469], ["O", 0.3559, 0.4811, 0.7694], ["O", 0.9834, 0.4898, 0.9613], ["O", 0.7113, 0.6739, 0.9135], ["O", 0.8804, 0.6527, 0.6517], ["Al", 0.5434, 0.8491, 0.887], ["O", 0.476, 0.7212, 0.9154], ["O", 0.3126, 0.6626, 0.656], ["O", 0.6848, 0.9933, 0.9084], ["O", 0.5459, 0.0568, 0.654], ["O", 0.3613, 0.4021, 0.7075], ["O", 0.6954, 0.3481, 0.9593], ["O", 0.3826, 0.7401, 0.8589], ["Al", 0.2598, 0.747, 0.7658], ["O", 0.2882, 0.6362, 0.9601], ["Er", 0.6743, 0.1723, 0.9293], ["Al", 0.9897, 0.6637, 0.8917], ["Al", 0.9775, 0.3175, 0.6677], ["Er", 0.8194, 0.9905, 0.6882], ["O", 0.8477, 0.3454, 0.6906], ["Al", 0.8119, 0.8266, 0.7817], ["Er", 0.496, 0.6818, 0.6787], ["O", 0.8986, 0.974, 0.9182], ["O", 0.8195, 0.1682, 0.6534], ["Er", 0.966, 0.2948, 0.855], ["O", 0.652, 0.8174, 0.8622], ["O", 0.9908, 0.2287, 0.7008], ["O", 0.8557, 0.6454, 0.8631], ["O", 0.0214, 0.955, 0.9598], ["Al", 0.5421, 0.6165, 0.9287], ["Al", 0.8753, 0.5143, 0.6749], ["O", 0.1936, 0.0138, 0.7044], ["Al", 0.707, 0.34, 0.8131], ["Al", 0.4997, 0.8916, 0.7275], ["O", 0.8028, 0.2564, 0.8226], ["O", 0.5918, 0.2185, 0.7853], ["Er", 0.1184, 0.4587, 0.9313]]}, "structure_after_r2scan": {"lattice_angstrom": [[9.567, 5.524, 0.0], [-9.567, 5.524, 0.0], [0.0, 0.0, 45.668]], "sites_fractional": [["Ga", 0.9986, 0.5004, 0.6122], ["Ga", 0.17, 0.8392, 0.6143], ["Ga", 0.0005, 0.0054, 0.6166], ["Ga", 0.1637, 0.3356, 0.6151], ["Ga", 0.3279, 0.6685, 0.6148], ["Ga", 0.3359, 0.1769, 0.6172], ["Ga", 0.5033, 0.5075, 0.616], ["Ga", 0.6703, 0.8368, 0.6144], ["Ga", 0.5067, 0.0101, 0.615], ["Ga", 0.6691, 0.3422, 0.6128], ["Ga", 0.8375, 0.668, 0.6144], ["Ga", 0.8299, 0.1678, 0.6124], ["N", 0.1658, 0.6711, 0.6001], ["N", 0.337, 0.0085, 0.6018], ["N", 0.1679, 0.17, 0.6017], ["N", 0.3331, 0.5037, 0.6017], ["N", 0.4994, 0.8368, 0.6018], ["N", 0.4999, 0.3398, 0.6011], ["N", 0.6708, 0.6704, 0.6007], ["N", 0.8351, 0.0034, 0.6004], ["N", 0.6681, 0.174, 0.5991], ["N", 0.8349, 0.5036, 0.5986], ["N", 0.0034, 0.8403, 0.6013], ["N", 0.9987, 0.3333, 0.5991], ["Ga", 0.1668, 0.6675, 0.5573], ["Ga", 0.3342, 0.002, 0.5584], ["Ga", 0.1668, 0.1668, 0.5585], ["Ga", 0.3333, 0.5002, 0.5583], ["Ga", 0.4999, 0.834, 0.5583], ["Ga", 0.4993, 0.334, 0.5581], ["Ga", 0.6672, 0.6667, 0.5579], ["Ga", 0.8342, 0.0003, 0.5577], ["Ga", 0.6668, 0.1677, 0.557], ["Ga", 0.8334, 0.5005, 0.5567], ["Ga", 0.0004, 0.8345, 0.5582], ["Ga", 0.0001, 0.3331, 0.557], ["N", 0.0, 0.5, 0.5435], ["N", 0.1667, 0.8333, 0.5435], ["N", 0.0, 0.0, 0.5435], ["N", 0.1667, 0.3333, 0.5435], ["N", 0.3333, 0.6667, 0.5435], ["N", 0.3333, 0.1667, 0.5435], ["N", 0.5, 0.5, 0.5435], ["N", 0.6667, 0.8333, 0.5435], ["N", 0.5, 0.0, 0.5435], ["N", 0.6667, 0.3333, 0.5435], ["N", 0.8333, 0.6667, 0.5435], ["N", 0.8333, 0.1667, 0.5435], ["Ga", 0.0, 0.5, 0.5006], ["Ga", 0.1667, 0.8333, 0.5006], ["Ga", 0.0, 0.0, 0.5006], ["Ga", 0.1667, 0.3333, 0.5006], ["Ga", 0.3333, 0.6667, 0.5006], ["Ga", 0.3333, 0.1667, 0.5006], ["Ga", 0.5, 0.5, 0.5006], ["Ga", 0.6667, 0.8333, 0.5006], ["Ga", 0.5, 0.0, 0.5006], ["Ga", 0.6667, 0.3333, 0.5006], ["Ga", 0.8333, 0.6667, 0.5006], ["Ga", 0.8333, 0.1667, 0.5006], ["N", 0.1667, 0.6667, 0.4866], ["N", 0.3333, 1.0, 0.4866], ["N", 0.1667, 0.1667, 0.4866], ["N", 0.3333, 0.5, 0.4866], ["N", 0.5, 0.8333, 0.4866], ["N", 0.5, 0.3333, 0.4866], ["N", 0.6667, 0.6667, 0.4866], ["N", 0.8333, 1.0, 0.4866], ["N", 0.6667, 0.1667, 0.4866], ["N", 0.8333, 0.5, 0.4866], ["N", 0.0, 0.8333, 0.4866], ["N", 1.0, 0.3333, 0.4866], ["Ga", 0.1667, 0.6667, 0.4438], ["Ga", 0.3333, 1.0, 0.4438], ["Ga", 0.1667, 0.1667, 0.4438], ["Ga", 0.3333, 0.5, 0.4438], ["Ga", 0.5, 0.8333, 0.4438], ["Ga", 0.5, 0.3333, 0.4438], ["Ga", 0.6667, 0.6667, 0.4438], ["Ga", 0.8333, 1.0, 0.4438], ["Ga", 0.6667, 0.1667, 0.4438], ["Ga", 0.8333, 0.5, 0.4438], ["Ga", 0.0, 0.8333, 0.4438], ["Ga", 1.0, 0.3333, 0.4438], ["N", 0.0, 0.5, 0.4298], ["N", 0.1667, 0.8333, 0.4298], ["N", 0.0, 0.0, 0.4298], ["N", 0.1667, 0.3333, 0.4298], ["N", 0.3333, 0.6667, 0.4298], ["N", 0.3333, 0.1667, 0.4298], ["N", 0.5, 0.5, 0.4298], ["N", 0.6667, 0.8333, 0.4298], ["N", 0.5, 0.0, 0.4298], ["N", 0.6667, 0.3333, 0.4298], ["N", 0.8333, 0.6667, 0.4298], ["N", 0.8333, 0.1667, 0.4298], ["Ga", 0.0, 0.5, 0.3869], ["Ga", 0.1667, 0.8333, 0.3869], ["Ga", 0.0, 0.0, 0.3869], ["Ga", 0.1667, 0.3333, 0.3869], ["Ga", 0.3333, 0.6667, 0.3869], ["Ga", 0.3333, 0.1667, 0.3869], ["Ga", 0.5, 0.5, 0.3869], ["Ga", 0.6667, 0.8333, 0.3869], ["Ga", 0.5, 0.0, 0.3869], ["Ga", 0.6667, 0.3333, 0.3869], ["Ga", 0.8333, 0.6667, 0.3869], ["Ga", 0.8333, 0.1667, 0.3869], ["N", 0.1667, 0.6667, 0.3729], ["N", 0.3333, 1.0, 0.3729], ["N", 0.1667, 0.1667, 0.3729], ["N", 0.3333, 0.5, 0.3729], ["N", 0.5, 0.8333, 0.3729], ["N", 0.5, 0.3333, 0.3729], ["N", 0.6667, 0.6667, 0.3729], ["N", 0.8333, 1.0, 0.3729], ["N", 0.6667, 0.1667, 0.3729], ["N", 0.8333, 0.5, 0.3729], ["N", 0.0, 0.8333, 0.3729], ["N", 1.0, 0.3333, 0.3729], ["H", 0.3333, 1.0, 0.3506], ["H", 0.1667, 0.1667, 0.3506], ["H", 0.3333, 0.5, 0.3506], ["H", 0.5, 0.8333, 0.3506], ["H", 0.6667, 0.6667, 0.3506], ["H", 0.6667, 0.1667, 0.3506], ["H", 0.8333, 0.5, 0.3506], ["H", 0.0, 0.8333, 0.3506], ["H", 1.0, 0.3333, 0.3506], ["Ga", 0.998, 0.4964, 0.001], ["Ga", 0.1662, 0.8311, 0.9994], ["Ga", 0.0009, 0.9919, 0.9991], ["Ga", 0.1655, 0.3311, 0.0008], ["Ga", 0.3243, 0.6563, 0.9987], ["Ga", 0.33, 0.1627, 0.999], ["Ga", 0.496, 0.4975, 0.9998], ["Ga", 0.6686, 0.8264, 0.9998], ["Ga", 0.4981, 0.9955, 0.9982], ["Ga", 0.6646, 0.3278, 1.0], ["Ga", 0.8336, 0.6625, 0.0018], ["Ga", 0.8293, 0.1579, 0.9991], ["N", 0.1632, 0.6647, 0.0143], ["N", 0.3338, 0.9993, 0.0135], ["N", 0.1638, 0.1616, 0.0136], ["N", 0.3315, 0.4971, 0.015], ["N", 0.4985, 0.8265, 0.012], ["N", 0.4971, 0.3295, 0.0127], ["N", 0.6646, 0.66, 0.0141], ["N", 0.8351, 0.9943, 0.0136], ["N", 0.6643, 0.1612, 0.0136], ["N", 0.83, 0.4944, 0.0148], ["N", 0.0, 0.8281, 0.0148], ["N", 0.9957, 0.327, 0.0135], ["Ga", 0.1664, 0.667, 0.0567], ["Ga", 0.3337, 0.0002, 0.0563], ["Ga", 0.1662, 0.1658, 0.0565], ["Ga", 0.3332, 0.5003, 0.057], ["Ga", 0.4995, 0.8323, 0.0557], ["Ga", 0.4994, 0.3327, 0.0562], ["Ga", 0.6661, 0.6657, 0.0569], ["Ga", 0.8341, 0.9995, 0.0564], ["Ga", 0.6661, 0.1657, 0.0564], ["Ga", 0.8329, 0.4992, 0.0571], ["Ga", 0.0006, 0.833, 0.057], ["Ga", 0.9992, 0.3322, 0.0565], ["N", 0.0, 0.5, 0.0709], ["N", 0.1667, 0.8333, 0.0709], ["N", 0.0, 0.0, 0.0709], ["N", 0.1667, 0.3333, 0.0709], ["N", 0.3333, 0.6667, 0.0709], ["N", 0.3333, 0.1667, 0.0709], ["N", 0.5, 0.5, 0.0709], ["N", 0.6667, 0.8333, 0.0709], ["N", 0.5, 0.0, 0.0709], ["N", 0.6667, 0.3333, 0.0709], ["N", 0.8333, 0.6667, 0.0709], ["N", 0.8333, 0.1667, 0.0709], ["Ga", 0.0, 0.5, 0.1137], ["Ga", 0.1667, 0.8333, 0.1137], ["Ga", 0.0, 0.0, 0.1137], ["Ga", 0.1667, 0.3333, 0.1137], ["Ga", 0.3333, 0.6667, 0.1137], ["Ga", 0.3333, 0.1667, 0.1137], ["Ga", 0.5, 0.5, 0.1137], ["Ga", 0.6667, 0.8333, 0.1137], ["Ga", 0.5, 0.0, 0.1137], ["Ga", 0.6667, 0.3333, 0.1137], ["Ga", 0.8333, 0.6667, 0.1137], ["Ga", 0.8333, 0.1667, 0.1137], ["N", 0.1667, 0.6667, 0.1278], ["N", 0.3333, 1.0, 0.1278], ["N", 0.1667, 0.1667, 0.1278], ["N", 0.3333, 0.5, 0.1278], ["N", 0.5, 0.8333, 0.1278], ["N", 0.5, 0.3333, 0.1278], ["N", 0.6667, 0.6667, 0.1278], ["N", 0.8333, 1.0, 0.1278], ["N", 0.6667, 0.1667, 0.1278], ["N", 0.8333, 0.5, 0.1278], ["N", 0.0, 0.8333, 0.1278], ["N", 1.0, 0.3333, 0.1278], ["Ga", 0.1667, 0.6667, 0.1706], ["Ga", 0.3333, 1.0, 0.1706], ["Ga", 0.1667, 0.1667, 0.1706], ["Ga", 0.3333, 0.5, 0.1706], ["Ga", 0.5, 0.8333, 0.1706], ["Ga", 0.5, 0.3333, 0.1706], ["Ga", 0.6667, 0.6667, 0.1706], ["Ga", 0.8333, 1.0, 0.1706], ["Ga", 0.6667, 0.1667, 0.1706], ["Ga", 0.8333, 0.5, 0.1706], ["Ga", 0.0, 0.8333, 0.1706], ["Ga", 1.0, 0.3333, 0.1706], ["N", 0.0, 0.5, 0.1846], ["N", 0.1667, 0.8333, 0.1846], ["N", 0.0, 0.0, 0.1846], ["N", 0.1667, 0.3333, 0.1846], ["N", 0.3333, 0.6667, 0.1846], ["N", 0.3333, 0.1667, 0.1846], ["N", 0.5, 0.5, 0.1846], ["N", 0.6667, 0.8333, 0.1846], ["N", 0.5, 0.0, 0.1846], ["N", 0.6667, 0.3333, 0.1846], ["N", 0.8333, 0.6667, 0.1846], ["N", 0.8333, 0.1667, 0.1846], ["Ga", 0.0, 0.5, 0.2275], ["Ga", 0.1667, 0.8333, 0.2275], ["Ga", 0.0, 0.0, 0.2275], ["Ga", 0.1667, 0.3333, 0.2275], ["Ga", 0.3333, 0.6667, 0.2275], ["Ga", 0.3333, 0.1667, 0.2275], ["Ga", 0.5, 0.5, 0.2275], ["Ga", 0.6667, 0.8333, 0.2275], ["Ga", 0.5, 0.0, 0.2275], ["Ga", 0.6667, 0.3333, 0.2275], ["Ga", 0.8333, 0.6667, 0.2275], ["Ga", 0.8333, 0.1667, 0.2275], ["N", 0.1667, 0.6667, 0.2415], ["N", 0.3333, 1.0, 0.2415], ["N", 0.1667, 0.1667, 0.2415], ["N", 0.3333, 0.5, 0.2415], ["N", 0.5, 0.8333, 0.2415], ["N", 0.5, 0.3333, 0.2415], ["N", 0.6667, 0.6667, 0.2415], ["N", 0.8333, 1.0, 0.2415], ["N", 0.6667, 0.1667, 0.2415], ["N", 0.8333, 0.5, 0.2415], ["N", 0.0, 0.8333, 0.2415], ["N", 1.0, 0.3333, 0.2415], ["H", 0.3333, 1.0, 0.2638], ["H", 0.1667, 0.1667, 0.2638], ["H", 0.3333, 0.5, 0.2638], ["H", 0.5, 0.8333, 0.2638], ["H", 0.6667, 0.6667, 0.2638], ["H", 0.6667, 0.1667, 0.2638], ["H", 0.8333, 0.5, 0.2638], ["H", 0.0, 0.8333, 0.2638], ["H", 1.0, 0.3333, 0.2638], ["O", 0.1673, 0.2325, 0.9127], ["O", 0.0693, 0.0263, 0.7935], ["O", 0.2737, 0.2564, 0.8564], ["Er", 0.0877, 0.9533, 0.7501], ["Er", 0.3241, 0.8074, 0.9334], ["Al", 0.3116, 0.3232, 0.9424], ["Al", 0.8575, 0.793, 0.9373], ["O", 0.9288, 0.2688, 0.9062], ["O", 0.0668, 0.4964, 0.8385], ["O", 0.6826, 0.3621, 0.6536], ["Er", 0.7407, 0.544, 0.7528], ["Al", 0.1676, 0.9166, 0.8688], ["O", 0.5688, 0.0523, 0.7454], ["Al", 0.0159, 0.1467, 0.7795], ["O", 0.0406, 0.6447, 0.6956], ["O", 0.9083, 0.7573, 0.7707], ["O", 0.1056, 0.5658, 0.7573], ["Al", 0.2056, 0.7178, 0.6779], ["Al", 0.4699, 0.6456, 0.7715], ["O", 0.9601, 0.2698, 0.7703], ["O", 0.4078, 0.751, 0.7541], ["O", 0.4205, 0.431, 0.9085], ["O", 0.7716, 0.7646, 0.8197], ["O", 0.125, 0.6346, 0.9042], ["O", 0.2424, 0.8958, 0.7667], ["Al", 0.4141, 0.0787, 0.8855], ["O", 0.4682, 0.4881, 0.9594], ["O", 0.3322, 0.0221, 0.8508], ["O", 0.5475, 0.2346, 0.8993], ["O", 0.4414, 0.9429, 0.8957], ["O", 0.9918, 0.0, 0.6576], ["O", 0.0775, 0.2435, 0.8158], ["Al", 0.6797, 0.2158, 0.6717], ["O", 0.6106, 0.8629, 0.7091], ["Al", 0.1841, 0.6126, 0.8671], ["Al", 0.5861, 0.2278, 0.7437], ["O", 0.3013, 0.1654, 0.9572], ["O", 0.8405, 0.651, 0.9609], ["Er", 0.7044, 0.0964, 0.7871], ["Er", 0.1345, 0.4573, 0.7962], ["O", 0.9773, 0.8025, 0.9075], ["O", 0.9148, 0.9063, 0.715], ["Al", 0.409, 0.7844, 0.8228], ["Al", 0.9841, 0.143, 0.9049], ["O", 0.1585, 0.1909, 0.7486], ["Al", 0.5997, 0.6822, 0.8356], ["O", 0.8336, 0.4961, 0.909], ["O", 0.7048, 0.815, 0.9595], ["O", 0.798, 0.1176, 0.9595], ["Al", 0.1728, 0.9934, 0.9412], ["Er", 0.3618, 0.0317, 0.6819], ["Al", 0.7484, 0.9656, 0.939], ["O", 0.3271, 0.2133, 0.8071], ["O", 0.9902, 0.4775, 0.6518], ["O", 0.1936, 0.8628, 0.9593], ["O", 0.1225, 0.3164, 0.6544], ["Er", 0.6398, 0.4612, 0.8849], ["O", 0.0602, 0.9537, 0.8473], ["O", 0.4951, 0.9926, 0.9579], ["O", 0.5128, 0.5289, 0.6563], ["Er", 0.9544, 0.3824, 0.7332], ["Er", 0.3759, 0.0445, 0.8031], ["O", 0.5571, 0.2029, 0.702], ["O", 0.5136, 0.9565, 0.8112], ["Al", 0.4284, 0.3333, 0.8344], ["O", 0.5034, 0.3405, 0.7446], ["O", 0.8278, 0.9916, 0.7771], ["O", 0.6382, 0.6785, 0.763], ["Er", 0.932, 0.693, 0.8207], ["O", 0.577, 0.3193, 0.8423], ["Al", 0.2711, 0.3576, 0.885], ["Er", 0.8551, 0.868, 0.8727], ["Er", 0.1642, 0.1986, 0.6899], ["Al", 0.8297, 0.495, 0.9473], ["O", 0.2522, 0.6994, 0.8032], ["O", 0.7844, 0.5026, 0.8002], ["O", 0.4931, 0.6955, 0.8088], ["O", 0.3452, 0.8351, 0.7028], ["O", 0.3418, 0.1977, 0.6584], ["O", 0.5125, 0.5093, 0.8473], ["Al", 0.3351, 0.3398, 0.7469], ["Er", 0.9981, 0.8292, 0.6825], ["O", 0.9538, 0.0986, 0.8676], ["Er", 0.5356, 0.3925, 0.688], ["O", 0.2416, 0.0035, 0.904], ["O", 0.193, 0.8476, 0.6556], ["O", 0.0996, 0.7374, 0.8595], ["O", 0.6726, 0.8395, 0.6545], ["Al", 0.1474, 0.1291, 0.8273], ["O", 0.7482, 0.5367, 0.7042], ["O", 0.19, 0.4562, 0.8818], ["O", 0.179, 0.343, 0.9608], ["O", 0.7639, 0.356, 0.748], ["O", 0.3338, 0.4709, 0.7699], ["O", 0.9722, 0.4834, 0.9608], ["O", 0.6947, 0.6648, 0.9135], ["O", 0.8719, 0.6563, 0.653], ["Al", 0.5266, 0.8414, 0.8872], ["O", 0.4602, 0.7141, 0.9158], ["O", 0.3103, 0.6682, 0.6563], ["O", 0.6691, 0.986, 0.9086], ["O", 0.537, 0.0602, 0.6542], ["O", 0.3456, 0.3835, 0.7085], ["O", 0.6845, 0.3373, 0.9594], ["O", 0.3654, 0.7349, 0.8593], ["Al", 0.2411, 0.7351, 0.7662], ["O", 0.2749, 0.6314, 0.9602], ["Er", 0.6479, 0.156, 0.9295], ["Al", 0.9684, 0.6522, 0.8908], ["Al", 0.9698, 0.3167, 0.6688], ["Er", 0.815, 0.9905, 0.6886], ["O", 0.8404, 0.3458, 0.6915], ["Al", 0.7904, 0.8167, 0.7816], ["Er", 0.4966, 0.6939, 0.6778], ["O", 0.8841, 0.9666, 0.9178], ["O", 0.812, 0.1694, 0.6539], ["Er", 0.9482, 0.2832, 0.8549], ["O", 0.6355, 0.8081, 0.8628], ["O", 0.9798, 0.2235, 0.7016], ["O", 0.832, 0.6335, 0.8629], ["O", 0.011, 0.9502, 0.9595], ["Al", 0.5256, 0.6073, 0.9281], ["Al", 0.8662, 0.5167, 0.6763], ["O", 0.1874, 0.0128, 0.7057], ["Al", 0.69, 0.3326, 0.814], ["Al", 0.4892, 0.8886, 0.728], ["O", 0.7844, 0.247, 0.8236], ["O", 0.5758, 0.21, 0.7865], ["Er", 0.1046, 0.4521, 0.9307]]}, "definitions": "The barrier for holes is the channel's valence edge less the insulator's, and that for electrons is the insulator's conduction edge less the channel's. By our own rule, the glass's valence edge passes over one filled level for every 20 anions, which in oxides usually puts it 0.2 to 0.7 eV under the highest, and with nitrogen can put it further. Its conduction edge passes over up to as many empty levels that are spread over fewer than ten atoms.", "run_times": ["r²SCAN and HSE06 on the channel's crystal in our DFT code (4 atoms): 11 s on 16 vCPUs (Intel Xeon).", "melt, quench and vibrations of the glass with PET-MAD, 6 runs (110 atoms): 2,093 to 2,158 s each on 4 vCPUs (AMD EPYC).", "r²SCAN relaxation of the glass in our DFT code, 6 runs (110 atoms): 193 to 524 s each on 16 vCPUs (AMD EPYC, Intel Xeon).", "levels of the glass in our DFT code, once with HSE06 and twice with dielectric-dependent PBE0, 6 runs (110 atoms): 209 to 415 s each on 16 vCPUs (AMD EPYC, Intel Xeon).", "melt and quench of the insulator on the channel with PET-MAD, 10 runs (297 atoms): 701 to 1,843 s each on 16 vCPUs (AMD EPYC, Intel Xeon).", "r²SCAN relaxation of the stack in our DFT code, 10 runs (387 atoms): 411 to 1,306 s each on 16 vCPUs (Intel Xeon)."]}